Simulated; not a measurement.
{"formula": "Bi2Sn2O7", "space_group": "Fd-3m", "property": "core-level binding energy in X-ray photoemission", "of": {"line": "Bi 4f7/2"}, "method": {"name": "HSE06 without the valence electrons' spin–orbit coupling, with a core electron taken out of one atom in a supercell of 88 atoms, and the valence electrons relaxed (ΔSCF)", "program": "dft", "known_error": "In our tests without moments, this calculation in HSE06 put 15 measured lines of elements past Ti too low by 0.4 to 2.8 eV, so only differences between one element's crystals should be set against measurements."}, "notes": ["The hole leaves the supercell charged. The DFT code adds 0.36 eV for its periodic images, with the electrons' permittivity of 5.4 that it gives in r²SCAN.", "Counted from the valence band's top, an energy tells as much of that top as of the atom's charge, and a spectrum that is counted from the Fermi level would lie higher.", "The energies are the calculation's own, with no measured line to set their scale. In the supercell, the DFT code's search for a lower state of the electrons was off. Satellites, vibrations and surfaces are left out.", "The remaining notes are on the crystal's structure and ground state.", "A real form can lie above another if it is made at high pressure or temperature. DFT can also misrank two forms, as r²SCAN puts rutile above anatase, and hcp Co above bcc.", "With spin–orbit coupling a gap in r²SCAN is usually too narrow, so it needn't be nearer the real one than the gap without."], "caution": "The crystal's structure or ground state is in some doubt; see the notes after the results.", "structure": {"origin_choice": 2, "cell": {"a": 10.625}, "sites": [["Bi", "16c", 0, 0, 0], ["Sn", "16d", 0.5, 0.5, 0.5], ["O", "8a", 0.125, 0.125, 0.125], ["O", "48f", 0.4191, 0.125, 0.125]], "relaxed_in": "r²SCAN", "starting_structure": "a calculated one from the Materials Project"}, "values": {"binding_energy_from_the_valence_band_top_eV": 155.49, "counted_from": "the valence band's top"}, "ground_state": {"method": "r²SCAN", "program": "dft", "energy_above_hull_meV_per_atom": 22, "magnetic_order": "none"}, "notes_on_the_results": {"notes": ["The same calculation in plain r²SCAN gives 157.17 eV. Part of that difference is the core's own, and alike in all of the element's crystals.", "The remaining notes are on the crystal's structure and ground state.", "The crystal lies 22 meV per atom above another structure of this formula, one from OQMD in space group Cc.", "Without spin–orbit coupling, a wide gap in r²SCAN of an oxide of Bi is typically within about 10% of the measured edge of absorption."]}, "run_times": {"this_property": ["HSE06 single point (22 atoms, 16 k-points): 16 s on 16 vCPUs (AMD EPYC).", "r²SCAN DFPT permittivity and Born charges with their ground state (22 atoms, 3×3×3 k-mesh, 4×4×4 k-mesh for the field's response in a reduced basis): 83 s on 16 vCPUs (AMD EPYC).", "pydefect, image-charge correction: 2 s on 4 vCPUs (AMD EPYC).", "HSE06 ΔSCF core-level binding energy from a ground state and a spin-polarised core-hole run (88 atoms, 4 k-points): 10 min on 32 vCPUs (AMD EPYC).", "r²SCAN single point (22 atoms, 16 k-points): 2 s on 4 vCPUs (AMD EPYC).", "r²SCAN ΔSCF core-level binding energy from a ground state and a spin-polarised core-hole run (88 atoms, 4 k-points): 29 s on 16 vCPUs (AMD EPYC).", "Together these used 6.0 vCPU-hours."]}}